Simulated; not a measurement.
{"formula": "NaCrHf2F11", "space_group": "P-1", "property": "refractive index and optical absorption", "method": {"name": "r²SCAN+U by independent particles, moved to HSE06's gap, without excitons, local fields, phonons or spin–orbit coupling", "program": "dft", "known_error": "We have no test on magnets, and in our tests on 54 other crystals with direct gaps over 1.2 eV, it missed the refractive index measured below the gap by 3% on average."}, "notes": ["In a magnet one shift for all transitions is crude, and those within an ion's own shell, which colour many such crystals, are missing.", "The onsets share the error of HSE06's gap. In our tests on 44 magnetic insulators of 3d metals, HSE06 missed the measured gap, mostly an edge of absorption, by 0.7 eV on average, and was usually too wide.", "The remaining notes are on the crystal's structure and ground state.", "In our tests on five chlorides and bromides, the gap in r²SCAN with a U was up to 1.5 eV too narrow. We have tested no fluoride, whose gap may be several eV too narrow.", "r²SCAN+U can choose the wrong magnetic order, or give one to a crystal that really has none."], "caution": "The crystal's structure or ground state is in some doubt; see the notes after the results.", "structure": {"cell": {"a": 5.518, "b": 5.833, "c": 7.686, "alpha": 111.09, "beta": 96.37, "gamma": 106.02}, "sites": [["Na", "1a", 0, 0, 0], ["Cr", "1g", 0, 0.5, 0.5], ["Hf", "2i", 0.4883, 0.2666, 0.7664], ["F", "1f", 0.5, 0, 0.5], ["F", "2i", 0.2047, 0.9375, 0.7237], ["F", "2i", 0.2561, 0.5163, 0.3396], ["F", "2i", 0.2151, 0.3785, 0.6533], ["F", "2i", 0.2361, 0.8123, 0.1118], ["F", "2i", 0.3532, 0.3378, 0.0238]], "relaxed_in": "r²SCAN+U (U = 1 eV on Cr)", "starting_structure": "a guess, made by putting other elements into another crystal's structure, and relaxing or resizing it with learned potentials"}, "values": {"refractive_index_at_long_wavelengths": 1.46, "electronic_permittivity": 2.14, "refractive_index_at_589_nm": 1.47, "refractive_index_at_589_nm_by_polarisation": {"at 42° from c": 1.46, "at 21° from b": 1.48, "nearly perpendicular to the bc plane": 1.48}, "birefringence_at_long_wavelengths": 0.024, "birefringence_at_589_nm": 0.026, "abbe_number": 81, "onset_of_direct_absorption_at_1_per_μm_eV": 4.3, "onset_above_band_gap_eV": 0.02, "onset_of_direct_absorption_at_10_per_μm_eV": 10.12, "direct_absorption_at_589_nm_per_μm": 0, "efficiency_of_an_ideal_solar_cell_0.5_μm_thick_by_direct_absorption_percent": 0.0}, "ground_state": {"method": "r²SCAN+U", "program": "dft", "energy_above_hull_meV_per_atom": 5, "magnetic_order": "ferromagnetic", "kind_of_order_is_decided_in_this_method": false}, "notes_on_the_results": {"notes": ["Every transition is moved up by 2.02 eV, which makes the least direct gap 4.28 eV, as in HSE06. That is also its band gap.", "The transition across r²SCAN+U's least direct gap, at Γ, is forbidden or nearly so: its Kane energy 2|p|²/m is under 0.01 eV. No transition at that point up to 3.0 eV higher has a mean Kane energy of 1 eV.", "Some polarisation reaches 1 per μm at 4.28 eV, and each has done so by 6.06 eV. But they don't all reach it at once until 6.93 eV.", "Up to 11 eV, the mean ε₂, smoothed by 0.1 eV, has peaks of 0.24 at 6.8 eV and 0.23 at 7.4 eV.", "The remaining notes are on the crystal's structure and ground state.", "The lowest calculated mixture of competing phases rests on the fitted energy of Cr, with which that metal's compounds are usually off by 0.1 eV for each of its atoms, and seldom by over 0.3. Alloys and other metal-rich compounds of Cr are left out in r²SCAN+U, and one of them might lower the mixture.", "The magnetic order is undecided, since the lowest states are too close to rank with confidence."]}, "run_times": {"this_property": ["HSE06 single point with band energies (15 atoms, 45 k-points, bands at 9 k-points, spin-polarised): 46 s on 16 vCPUs (Intel Xeon).", "r²SCAN+U single point with independent-particle optics (15 atoms, 240 k-points, 140 bands, k·p interpolation between the k-points, spin-polarised): 3.0 min on 16 vCPUs (Intel Xeon).", "r²SCAN+U single point with independent-particle optics (15 atoms, 240 k-points, 1 k-point for the optics, 37 empty bands, spin-polarised): 80 s on 16 vCPUs (Intel Xeon).", "Together these used 81 vCPU-minutes."]}}